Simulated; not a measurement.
{"formula": "Mg2Pb", "space_group": "Fm-3m", "property": "orbital make-up of the electronic states", "method": {"name": "r²SCAN, with Löwdin's projections of the states", "program": "our DFT code", "known_error": "In our tests on 61 crystals, our DFT code and VASP agreed within 0.05 eV on a centre and 1 point on a share nine times in ten, but another choice of orbitals often changes a share by 10 to 60% of itself, and typically moves a centre by 0.1 eV, or by 0.3 for an early metal's d and 0.7 for a metal's p."}, "notes": ["Our DFT code projects the states on free atoms' orbitals, made orthogonal by Löwdin's method, and our own script averages over energy, so counts and shares are approximate.", "A shell's centre is the mean energy of the middle 80% of its filled states, over all its element's atoms, and its marks are the means around their 10% and 90% points. Its count includes its share of the bonds, so a formally empty shell has one too.", "Energies are from the valence-band top, and states are counted down to −17 eV. A shell may have gaps between its marks, so its centre is a mean and needn't be a level. Weight in a distant band can pull a mark far out, and the centre too.", "The shares of the highest filled and the lowest empty state are means over any states that are degenerate with them. Those within 0.3 eV can differ, since a flatter band nearby can outweigh that state.", "These states are calculated without spin–orbit coupling, which would split Pb 6p, and could mix or swap the make-up of the band edges.", "The remaining notes are on the crystal's structure and ground state.", "Without spin–orbit coupling, the gap in r²SCAN of a compound of Pb, Bi or Po can be far wider than the real one, as it is in PbTe and Bi₂Te₃.", "With spin–orbit coupling a gap in r²SCAN is usually too narrow, so it needn't be nearer the real one than the gap without."], "caution": "Some of these results are doubtful; see the notes after them.", "values": {"filled_shells": {"Pb 6s": {"electrons_per_atom": 1.8, "centre_eV": -9.4, "lower_mark_eV": -10.0, "upper_mark_eV": -6.3}, "Pb 6p": {"electrons_per_atom": 4.6, "centre_eV": -2.52, "lower_mark_eV": -4.4, "upper_mark_eV": -0.9}}, "shares_within_0.3_eV_of_the_valence_band_top_percent": {"Pb 6p": 94, "the rest": 5}, "shares_within_0.3_eV_of_the_conduction_band_bottom_percent": {"Pb 6p": 2, "Pb 6s": 1, "the rest": 97}, "shares_of_the_highest_filled_state_percent": {"Pb 6p": 98, "the rest": 2}, "shares_of_the_lowest_empty_state_percent": {"the rest": 100}}, "structure": {"cell": {"a": 6.83}, "sites": [["Mg", "8c", 0.25, 0.25, 0.25], ["Pb", "4a", 0, 0, 0]], "relaxed_in": "r²SCAN", "starting_structure": "a measured one from the Crystallography Open Database"}, "ground_state": {"method": "r²SCAN", "program": "our DFT code", "energy_above_hull_meV_per_atom": 0, "magnetic_order": "none"}, "notes_on_the_results": {"notes": ["The rest of the states lies in shells that aren't named, such as most elements' outer s, or in no orbital, as between the atoms. At the conduction-band bottom it is so large that the named shells are a poor description. Most metals' empty p shells aren't projected on, so their neighbours' counts and shares take in part of that weight."]}, "run_times": {"this_property": ["Our DFT code, r²SCAN single point with density of states (3 atoms, 8×8×8 k-mesh, 14×14×14 k-mesh for the density of states): 6 s on 4 vCPUs (AMD EPYC)."]}}